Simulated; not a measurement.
{"formula": "PuMnRuSi2", "space_group": "I-4m2", "property": "orbital make-up of the electronic states", "method": {"name": "r²SCAN, with Löwdin's projections of the states", "program": "our DFT code", "known_error": "In our tests on 61 crystals, our DFT code and VASP agreed within 0.05 eV on a centre and 1 point on a share nine times in ten, but another choice of orbitals often changes a share by 10 to 60% of itself, and typically moves a centre by 0.1 eV, or by 0.3 for an early metal's d and 0.7 for a metal's p."}, "notes": ["Our DFT code projects the states on free atoms' orbitals, made orthogonal by Löwdin's method, and our own script averages over energy, so counts and shares are approximate.", "A shell's centre is the mean energy of the middle 80% of its filled states, over all its element's atoms, and its marks are the means around their 10% and 90% points. Its count includes its share of the bonds, so a formally empty shell has one too.", "Energies are from the Fermi level, and states are counted down to −12 eV, or −17 for Pu 6d and Si 3p. A shell may have gaps between its marks, so its centre is a mean and needn't be a level. Weight in a distant band can pull a mark far out, and the centre too.", "In reality the 5f states of Pu are much changed by spin–orbit coupling and by correlation, which are left out, so their figures are only a rough guide.", "Densities of states are of both spins, and are converged to about 5%, except beside narrow peaks and in dips. Those at the Fermi level are averaged over about 0.1 eV, so beside a steep edge they take in its tail.", "The rest of the states lies in shells that aren't named, such as most elements' outer s, or in no orbital, as between the atoms. Most metals' empty p shells aren't projected on, so their neighbours' counts and shares take in part of that weight.", "The d shell of Pu is wide enough to take in part of the neighbours' states, so its weight in the filled states and at the Fermi level can be too high.", "The remaining notes are on the crystal's structure and ground state.", "A partly filled 5f shell has several states in r²SCAN, and a calculation can end in one that is up to 0.1 eV per atom above the lowest, with another gap and another ranking of the magnetic orders. In our tests, r²SCAN's volumes for metals with moments on plutonium ran from 6% too small to 10% too large.", "The ground state's moments on plutonium are the spins alone, without the orbital moments that spin–orbit coupling brings. The real moments on plutonium, and their order, may be quite different, and in many such metals they vanish.", "DFT can miss strong correlation in the 5f bands of plutonium, so the real states at the Fermi level may be quite different.", "r²SCAN can give a metal moments that are too large, or that the real one lacks, and can choose the wrong order."], "caution": "The crystal's structure or ground state is in some doubt; see the notes after the results.", "values": {"filled_shells": {"Pu 6d": {"electrons_per_atom": 2.6, "centre_eV": -3.3, "lower_mark_eV": -8.6, "upper_mark_eV": -0.5}, "Pu 5f": {"electrons_per_atom": 5.3, "centre_eV": -1.05, "lower_mark_eV": -2.1, "upper_mark_eV": -0.3}, "Mn 3d": {"electrons_per_atom": 5.6, "centre_eV": -2.73, "lower_mark_eV": -4.4, "upper_mark_eV": -1.0}, "Ru 4d": {"electrons_per_atom": 7.5, "centre_eV": -2.52, "lower_mark_eV": -4.9, "upper_mark_eV": -0.7}, "Si 3p": {"electrons_per_atom": 2.8, "centre_eV": -3.3, "lower_mark_eV": -5.8, "upper_mark_eV": -1.0}}, "states_at_the_fermi_level_per_eV_per_atom": 0.64, "mean_states_per_eV_per_atom_in_ranges_from_the_fermi_level": {"−1.5 to 0 eV": 1.22, "−0.3 to 0 eV": 0.86, "0 to 0.3 eV": 0.54, "0 to 1.5 eV": 0.79}, "shares_at_the_fermi_level_percent": {"Pu 5f": 40, "Ru 4d": 17, "Pu 6d": 16, "Mn 3d": 11, "Si 3p": 10, "the rest": 6}, "states_at_the_fermi_level_per_eV_per_atom_of_its_element": {"Pu 6d": 0.49, "Pu 5f": 1.26, "Mn 3d": 0.37, "Ru 4d": 0.55, "Si 3p": 0.17}}, "structure": {"cell": {"a": 3.97, "c": 10.531}, "sites": [["Pu", "2a", 0, 0, 0], ["Mn", "2c", 0, 0.5, 0.25], ["Ru", "2d", 0, 0.5, 0.75], ["Si", "4e", 0, 0, 0.3817]], "relaxed_in": "r²SCAN", "starting_structure": "a calculated one from the Alexandria database"}, "ground_state": {"method": "r²SCAN", "program": "our DFT code", "energy_above_hull_meV_per_atom": 0, "magnetic_order": "antiferromagnetic"}, "notes_on_the_results": {"notes": ["Within 1.5 eV of the Fermi level the density of states, per eV and atom and averaged over about 0.1 eV, is highest (1.76) at −1.35 eV. It stays above half of that from −1.88 to −0.18 eV, which reaches beyond those 1.5 eV. Within 1.5 eV of the Fermi level it is lowest (0.44) at +0.25 eV.", "The remaining notes are on the crystal's structure and ground state.", "In its magnetic order, a distortion strains the crystal by up to 2.5% and shifts atoms by up to 0.05 Å, which is averaged out in the structure that is given.", "Spin–orbit coupling takes the ground state's density of states at the Fermi level from 0.64 to 1.06 per eV per atom. So large a change may come from a sharp peak, and is then unreliable."]}, "run_times": {"this_property": ["Our DFT code, r²SCAN single point with density of states (10 atoms, 324 k-points, 1,904-point k-mesh for the density of states, spin-polarised): 80 s on 16 vCPUs (Intel Xeon)."]}}